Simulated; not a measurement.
{"formula": "CsNiPdF6", "space_group": "C2", "property": "orbital make-up of the electronic states", "method": {"name": "r²SCAN+U (U = 2.4 eV on Ni), with Löwdin's projections of the states", "program": "our DFT code", "known_error": "In our tests on eleven compounds of Cr to Ni, VASP's U, which acts on other orbitals than our DFT code's, gave the d states 1 to 9 points more of the valence edge, in one made the lowest empty state another band's, and moved the d states' centre up by up to 0.4 eV and the anion's p down by up to 0.6 in the five where those were compared, while another choice of orbitals often changes a share by 10 to 60% of itself."}, "notes": ["Our DFT code projects the states on free atoms' orbitals, made orthogonal by Löwdin's method, and our own script averages over energy, so counts and shares are approximate.", "A shell's centre is the mean energy of the middle 80% of its filled states, over all its element's atoms, and its marks are the means around their 10% and 90% points. Its count includes its share of the bonds, so a formally empty shell has one too.", "What a shell has below the lowest energy that is counted, as in the 2s bands of N, O and F, is left out, so its count can be short.", "Energies are from the valence-band top, and states are counted down to −12 eV, or −17 for Cs 5p. A shell may have gaps between its marks, so its centre is a mean and needn't be a level. Weight in a distant band can pull a mark far out, and the centre too.", "The U lowers the filled states of the shell that it acts on and raises the empty ones, so these figures depend on its size.", "The shares of the highest filled and the lowest empty state are means over any states that are degenerate with them. Those within 0.3 eV can differ, since a flatter band nearby can outweigh that state.", "The rest of the states lies in shells that aren't named, such as most elements' outer s, or in no orbital, as between the atoms. Most metals' empty p shells aren't projected on, so their neighbours' counts and shares take in part of that weight.", "The empty d shell of Cs isn't projected on, so the other atoms' shares take in part of that weight.", "These states are calculated without spin–orbit coupling, which would split Cs 5p.", "The remaining notes are on the crystal's structure and ground state.", "r²SCAN+U can choose the wrong magnetic order, or give one to a crystal that really has none."], "caution": "The crystal's structure or ground state is in some doubt; see the notes after the results.", "structure": {"cell": {"a": 5.424, "b": 9.185, "c": 6.628, "beta": 90.75}, "sites": [["Cs", "2a", 0, 0, 0], ["Ni", "2b", 0, 0.6653, 0.5], ["Pd", "2b", 0, 0.3296, 0.5], ["F", "4c", 0.1366, 0.4914, 0.6606], ["F", "4c", 0.1691, 0.8034, 0.6806], ["F", "4c", 0.179, 0.1796, 0.6577]], "relaxed_in": "r²SCAN+U (U = 2.4 eV on Ni)", "starting_structure": "a calculated one from the Alexandria database"}, "values": {"filled_shells": {"Cs 5p": {"electrons_per_atom": 6.0, "centre_eV": -6.15, "lower_mark_eV": -6.6, "upper_mark_eV": -4.7}, "Ni 3d": {"electrons_per_atom": 8.1, "centre_eV": -2.6, "lower_mark_eV": -5.5, "upper_mark_eV": -1.1}, "Pd 4d": {"electrons_per_atom": 7.9, "centre_eV": -3.03, "lower_mark_eV": -6.2, "upper_mark_eV": -0.8}, "F 2p": {"electrons_per_atom": 5.6, "centre_eV": -3.87, "lower_mark_eV": -6.0, "upper_mark_eV": -1.6}}, "shares_within_0.3_eV_of_the_valence_band_top_percent": {"Pd 4d": 48, "F 2p": 47, "Ni 3d": 1, "the rest": 4}, "shares_within_0.3_eV_of_the_conduction_band_bottom_percent": {"Pd 4d": 54, "F 2p": 41, "Ni 3d": 1, "the rest": 4}, "shares_of_the_highest_filled_state_percent": {"F 2p": 48, "Pd 4d": 47, "Ni 3d": 1, "the rest": 3}, "shares_of_the_lowest_empty_state_percent": {"Pd 4d": 55, "F 2p": 40, "Ni 3d": 1, "the rest": 5}, "other_spins_edge_below_the_valence_band_top_eV": 0.83, "other_spins_edge_above_the_conduction_band_bottom_eV": 0.5, "top_and_bottom_have_opposite_spins": false}, "ground_state": {"method": "r²SCAN+U", "program": "our DFT code", "energy_above_hull_meV_per_atom": 74, "magnetic_order": "ferromagnetic", "kind_of_order_is_decided_in_this_method": false}, "notes_on_the_results": {"notes": ["The highest energy at which Cs 5p holds most of the states is −6.23 eV, with no empty range between that and the next filled states.", "The remaining notes are on the crystal's structure and ground state.", "The magnetic order is undecided, since the lowest states are too close to rank with confidence.", "The crystal has moments on Pd, which has no U, and in our tests on such compounds the gap in r²SCAN+U was typically a third of HSE06's."]}, "run_times": {"this_property": ["Our DFT code, r²SCAN+U single point with density of states (9 atoms, 144 k-points, 1,296-point k-mesh for the density of states, spin-polarised): 78 s on 16 vCPUs (Intel Xeon)."]}}